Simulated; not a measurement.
{"formula": "Ag2CdGeTe2Se2", "space_group": "C2", "property": "point defect", "of": {"defect": "In on Cd's site"}, "method": {"name": "HSE06 supercell at one k-point, with the atoms held where r²SCAN+rVV10 left them after a search in PBEsol, and corrected for its size", "program": "VASP 6.6.1, with our DFT code for the band gap and the permittivities, and pydefect 0.10.1 for the correction"}, "notes": ["Charges from +1 to −1 were calculated, in a supercell of 48 atoms whose images lie 11.5 Å apart. There, at one mean-value k-point, away from Γ, VASP relaxed twelve defect structures with PBEsol, and then, with r²SCAN+rVV10, the best at each charge that the defect held. A relaxation stops, often at its first step in the second functional, once it is predicted to gain under 4 meV more in the first or 8 meV in the second, and that gain is counted. One that runs out of steps may have up to 50 meV left. The size correction (after Kumagai and Oba) uses a static permittivity of 11.1 to 12.1 by axis, from our DFT code's perturbation theory with r²SCAN. That functional gives this crystal a direct gap of only 0.35 eV, so the permittivity is a rough one, from a coarse k-mesh that avoids the points of high symmetry.", "Only the nearest neighbours are listed, so longer bonds may be left out.", "A shallow level's depth isn't the hybrid's own, since the model takes its mass and permittivity from the study in r²SCAN.", "The remaining notes are on the crystal's structure and ground state.", "The ground state's two gaps alone don't show whether spin–orbit coupling has inverted the bands.", "r²SCAN+rVV10 puts Cu's and Ag's filled d levels too high, so such a compound's gap is typically 0.6 to 1.1 eV too narrow, and can close.", "With spin–orbit coupling a gap in r²SCAN+rVV10 is usually too narrow, unless the bands are inverted, so it needn't be nearer the real one than the gap without."], "caution": "Some of these results are doubtful; see the notes after them.", "structure": {"cell": {"a": 13.625, "b": 6.096, "c": 6.067, "beta": 115.02}, "sites": [["Ag", "4c", 0.2481, 0, 0.2837], ["Cd", "2a", 0, 0.5347, 0], ["Ge", "2b", 0, 0.0522, 0.5], ["Te", "4c", 0.1307, 0.7986, 0.8459], ["Se", "4c", 0.114, 0.2608, 0.3693]], "relaxed_in": "r²SCAN+rVV10", "starting_structure": "a calculated one from the Open Quantum Materials Database"}, "values": {"host_band_gap_eV": 0.8, "stable_charges": [1, 0], "transition_levels": [{"charges": "+1/0", "above_valence_band_eV": 0.79, "below_conduction_band_eV": 0.01, "kind": "shallow donor"}]}, "ground_state": {"method": "r²SCAN+rVV10", "program": "our DFT code", "energy_above_hull_meV_per_atom": 34, "magnetic_order": "none"}, "notes_on_the_results": {"notes": ["VASP then ran HSE06 on two of the defect's structures and on the perfect cell, with the atoms held. Those are the states that were stable in r²SCAN or might become so, and the hybrid hasn't tested any other charge. The valence-band top is the perfect cell's highest level, moved by r²SCAN's step from its k-point to the true top, and the gap of 0.8 eV is HSE06's by our DFT code. These values leave out spin–orbit coupling, which narrows the ground state's gap by 0.11 eV.", "As the Fermi level rises through the gap, the defect's charge goes from +1 to 0. (+1/0) is shallow: no deeper state of its electron was found, and a hydrogen-like model with a calculated band mass of 0.11 free-electron masses binds it by roughly 0.011 eV. No negative state was found to be stable in the gap.", "Counting from the valence-band top, the study from r²SCAN+rVV10's energies, in the same gap, has (+1/0) shallow, about 0.011 eV from the conduction-band bottom by a hydrogen-like model.", "At a charge of +1, it has 2 Se at 2.66 Å and 2 Te at 2.81 Å, where Cd had 2 Se at 2.70 Å and 2 Te at 2.84 Å.", "At a charge of −1 the extra electrons spread widely from each of the search's usual starting structures that settled in PBEsol, whose conduction band lies too low. So four distorted starting structures were relaxed again at a k-point where that band lies 0.15 eV higher. The lowest structure that kept those electrons localised wasn't the best at that charge back at the usual k-point. A DX centre isn't ruled out."], "on_the_method": {"known_error": "Twenty donors' levels were 0.13 eV from measured ones on average, but the eight deeper than 0.1 eV were 0.3 off and the worst 1.2."}}, "run_times": {"this_property": ["Our DFT code, r²SCAN single point, 2 runs (8 atoms): 8 s (48 k-points) and 28 s (180 k-points) on 4 vCPUs (Intel Xeon 6975P-C).", "Our DFT code, r²SCAN single point with band energies, 2 runs (8 atoms, 96 k-points): 15 s (bands at 5 k-points) and 68 s (bands at 185 k-points) on 4 vCPUs (Intel Xeon 6975P-C).", "Our DFT code, HSE06 single point with band energies (8 atoms, 75 k-points, bands at 2 k-points): 2.5 min on 16 vCPUs (AMD EPYC).", "Our DFT code, HSE06 single point (8 atoms, 75 k-points): 2.0 min on 16 vCPUs (AMD EPYC).", "Our DFT code, r²SCAN single point with band energies (8 atoms, 75 k-points, bands at 4 k-points): 16 s on 4 vCPUs (AMD EPYC).", "Our DFT code, r²SCAN DFPT permittivity and Born charges with their ground state (8 atoms, 32 k-points): 2.2 min on 16 vCPUs (AMD EPYC).", "Our DFT code, r²SCAN DFPT Γ-point phonons with their ground state (8 atoms, 32 k-points): 26 s on 16 vCPUs (AMD EPYC).", "pydefect, finite-size charge corrections, 14 runs: 2 to 4 s each on 4 vCPUs (AMD EPYC), summing to 36 s.", "Its runs, timed or not, include those on the perfect crystal, and the semilocal search for the defect's structures."]}}